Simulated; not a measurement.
{"formula": "Ag4PuF10", "space_group": "I4/m", "property": "magnetic ground state among collinear orders", "method": {"name": "r²SCAN+U (U = 1 eV on Pu)", "program": "dft", "known_error": "Our tests don't give its error for the magnetic order of a compound of Np or Pu, and it can choose the wrong order, or give one to a crystal that really has none."}, "notes": ["The moments are spins alone, and a site's is that within a sphere whose radius is about 0.4 of its atom's shortest bond.", "A label such as F1 counts that element's sites, in the structure's order.", "The values with spin–orbit coupling rest on a further run, with no atom moved and the spins started along c. All the others leave it out. A small change in an actinide's spin doesn't show that the coupling matters little.", "The polarisation is averaged over about 0.1 eV.", "The moments on plutonium are the spins alone, without the orbital moment, which opposes the spin and is usually as large or larger. The real moments on plutonium, and their order, may be quite different, or they may vanish."], "caution": "Some of these results are doubtful; see the notes after them.", "values": {"magnetic_order": "ferrimagnetic", "kind_of_order_is_decided_in_this_method": true, "net_moment_μB_per_formula_unit": 2.0, "magnetisation_T": 0.11, "site_moments_μB": {"Ag": [-0.32, -0.35], "Pu": 3.56, "F1": -0.17, "F2": -0.04}, "spin_polarisation_at_fermi_level_percent": 100, "whole_band_gap_of_the_insulating_spin_eV": 3.16, "with_spin_orbit": {"sizes_of_spin_moments_μB": {"Ag": 0.32, "Pu": 3.41, "F": {"from": 0.03, "to": 0.17}}, "net_spin_moment_μB_per_formula_unit": 1.92}, "without_it_on_the_same_k_points": {"sizes_of_spin_moments_μB": {"Ag": 0.33, "Pu": 3.56, "F": {"from": 0.04, "to": 0.17}}, "net_spin_moment_μB_per_formula_unit": 2.0}, "list_of_orders": [{"order": "parallel spins on Pu with Ag opposed", "energy_meV_per_magnetic_atom": 0}, {"order": "spins opposed in none of the Pu–Pu pairs at 5.51 Å and all at 6.77 Å", "energy_meV_per_magnetic_atom": 34}, {"order": "parallel spins on Pu with Ag opposed and other moments on Ag", "energy_meV_per_magnetic_atom": 58}, {"order": "spins opposed in none of the Pu–Pu pairs at 5.51 Å and 3/4 at 6.77 Å", "energy_meV_per_magnetic_atom": 104}, {"order": "spins opposed in all of the Pu–Pu pairs at 5.51 Å and half at 6.77 Å", "energy_meV_per_magnetic_atom": 121}]}, "structure": {"cell": {"a": 8.748, "c": 5.511}, "sites": [["Ag", "8h", 0.1935, 0.411, 0], ["Pu", "2a", 0, 0, 0], ["F", "4d", 0, 0.5, 0.25], ["F", "16i", 0.1171, 0.1726, 0.2412]], "relaxed_in": "r²SCAN+U (U = 1 eV on Pu)", "starting_structure": "a calculated one from the Alexandria database"}, "ground_state": {"method": "r²SCAN+U", "program": "dft", "energy_above_hull_meV_per_atom": 23}, "notes_on_the_results": {"notes": ["By their coarse meshes of k-points, the list's energies can be several meV off.", "This is the lowest state found from 23 collinear starts. The list's distances and energies, per Pu, are from rougher runs with fewer k-points, on the structure relaxed from parallel spins. With the two compared states relaxed and with the full k-points, the best other state whose large spins aren't parallel lies 30 meV per Pu higher. The list leaves out further states, from +42 up.", "An order of the f orbitals strains the crystal by up to 0.3% and shifts atoms by up to 0.02 Å, which is averaged out in the structure that is given.", "The electrons with a U may settle in several states, and this is the lowest that a search found in this cell. The orbitals with a U have less symmetry than the starting structure, and the atoms were free to follow. A run that starts from free atoms' orbitals, with high parallel spins, ends instead in another metallic state. That lies 10 meV per atom above the lowest state that a search of the orbitals finds, with both on a starting guess that a learned potential had relaxed and DFT hadn't.", "The ground state's Fermi level lies about 0.3 eV below a gap of about 1.3 eV, with 2 holes between them for every 15 atoms. It is a half-metal, with its gap in the minority spin.", "The crystal comes out as a metal with its U, which suits insulators: a U favours moments, and an order of charges or orbitals that would open a gap can be missed."]}}